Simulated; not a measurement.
{"formula": "MgV2O2F6", "space_group": "P1", "property": "Bader charges", "method": {"name": "r²SCAN+U (U = 1 eV on V), with Bader's analysis of the density", "program": "our DFT code", "known_error": "In our tests on over 100 crystals, our DFT code's and VASP's mean charges of an element differed by 0.01 e in the median, and by about 0.3 e at most, in perchlorates, where our DFT code's match a calculation with all the electrons."}, "notes": ["Sites are numbered by element in the order of the structure's list, and are given only where an element's atoms differ by 0.05 e or more.", "A Bader charge is not an oxidation state: in a salt it's usually smaller, and in an alloy it also counts how the atoms share the space.", "Our own script averages the atoms' charges, and gives any maximum of the density on a bond between two like atoms of a non-metal or metalloid to those atoms.", "The remaining notes are on the crystal's structure and ground state.", "In our tests on five chlorides and bromides, the gap in r²SCAN with a U was up to 1.5 eV too narrow. We have tested no fluoride, whose gap may be several eV too narrow.", "r²SCAN+U can choose the wrong magnetic order, or give one to a crystal that really has none.", "A U can give moments to a compound with one d electron that really has none, as it does the metal SrVO₃, and VO₂, whose ions really pair."], "caution": "The crystal's structure or ground state is in some doubt; see the notes after the results.", "values": {"mean_charges_e": {"Mg": 1.8, "V": 2.3, "O": -0.92, "F": -0.76}, "charges_of_unlike_sites_e": {"F1": -0.79, "F2": -0.76, "F3": -0.76, "F4": -0.72, "F5": -0.76, "F6": -0.78}, "mean_basin_volumes_Å3": {"Mg": 5.0, "V": 7.0, "O": 15.5, "F": 15.9}}, "structure": {"cell": {"a": 5.209, "b": 5.329, "c": 5.935, "alpha": 64.81, "beta": 88.24, "gamma": 87.64}, "sites": [["Mg", "1a", 0, 0, 0], ["V", "1a", 0.3053, 0.0423, 0.4454], ["V", "1a", 0.7889, 0.498, 0.435], ["O", "1a", 0.5473, 0.2232, 0.4561], ["O", "1a", 1.043, 0.3281, 0.3895], ["F", "1a", -0.0245, 0.8328, 0.3881], ["F", "1a", 0.1847, 0.8766, 0.7798], ["F", "1a", 0.3009, 0.1269, 0.1005], ["F", "1a", 0.4818, 0.6966, 0.5032], ["F", "1a", 0.7285, 0.731, 0.0929], ["F", "1a", 0.8267, 0.3346, 0.7902]], "relaxed_in": "r²SCAN+U (U = 1 eV on V)", "starting_structure": "a calculated one from the Materials Project"}, "ground_state": {"method": "r²SCAN+U", "program": "our DFT code", "energy_above_hull_meV_per_atom": 73, "magnetic_order": "ferromagnetic", "kind_of_order_is_decided_in_this_method": false}, "notes_on_the_results": {"notes": ["The basins leave out 2% of the cell, where the density is under 0.001 electrons per bohr³.", "The remaining notes are on the crystal's structure and ground state.", "The crystal's relaxation moved far from the starting structure.", "Another structure of this formula, one from the Materials Project in space group P1 too but with its atoms arranged differently, lies 11 meV per atom below the crystal.", "The magnetic order is undecided, since the lowest states are too close to rank with confidence."]}, "run_times": {"this_property": ["Our DFT code, r²SCAN+U single point with Bader charges (11 atoms, 288 k-points, spin-polarised): 46 s on 16 vCPUs (AMD EPYC)."]}}